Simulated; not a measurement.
{"reaction": "BiH2(OMe) → BiH + MeOH", "what": "Reductive elimination of H–OMe from dihydrido(methoxo)bismuth, in the gas", "ligands": {"OMe": "methoxo"}, "about": "Each species is calculated as one uncharged molecule in vacuum, in its lowest form found, whatever its form in a real solid, liquid or vapour. Molecules are chosen to fill series, and some have never been made.", "series": ["Reductive elimination of H–OMe from MH2(OMe), in the gas", "Reductive elimination of H–X from BiH2X, in the gas"], "method": {"program": "The DFT code, in Gaussian basis sets, with all electrons and scalar relativity (X2C).", "structures": "Shapes, conformers and spins were searched with the learned potential OrbMol-v2. The lowest few of each spin were then relaxed in PBE0-D3(BJ), which also gave the harmonic vibrations. That used x2c-TZVPPall on C and H, and the energies' basis on other atoms.", "energies": "Single points on those structures, each with a search for lower electronic states, in x2c-TZVPPall (quadruple zeta from K on) with added diffuse functions, and with no counterpoise correction. Open shells are unrestricted, and so is a singlet where that lowers it. Each species has the spin that is lowest in ωB97M-V, which is the main method. ωB97M(2) is a double hybrid.", "CCSD(T)": "On restricted Hartree–Fock orbitals, in x2c-TZVPPall, plus MP2's change on going to x2c-QZVPPall with added diffuse functions. Hf to Hg instead have cc-pwCVTZ-PP and cc-pwCVQZ-PP, with core potentials. The valence is correlated, with any shells just under it, and the rest is frozen. It isn't extrapolated to a complete basis.", "thermal_terms": "An ideal gas at 1 bar, of rigid rotors with PBE0-D3(BJ)'s unscaled harmonic vibrations. The entropy of modes under about 100 cm⁻¹ is damped by Grimme's formula. Only one conformer counts, so entropies and free energies of floppy molecules are rough. All the methods share these terms, and the spin–orbit shift.", "charges_and_bond_orders": "Intrinsic charges and spin populations come from the DFT code's own form of intrinsic atomic orbitals, and bond orders are Wiberg–Mayer indices in similar orbitals.", "spin_orbit_coupling": "Its shift is that of self-consistent two-component PBE0, in a triple-zeta basis with spin–orbit core potentials on heavy atoms. A light degenerate radical has its first-order lowering instead, and a free F, Cl or Br atom has its hydride's shift plus that lowering (an atom's from the DFT code's built-in PBE atom)."}, "check_against_measurements": "This reaction counts as unchecked, as the check had too few cases like it. On 16 measured enthalpies of reductive elimination (of H2, CH4, SiH4 or a halogen, mostly from groups 13 and 14), ωB97M-V is off by a mean of 11 kJ/mol (3.7%), and passes the marks that were set beforehand.", "check_of_the_search": "Of 139 random reactions that were searched again, with 2.5 times the effort and other random starts, 0 of 263 species and 2 of 32 saddles came out over 4 kJ/mol lower. The largest fall in a barrier was 41 kJ/mol (13%). The reaction enthalpies moved by a mean of 0.1 kJ/mol (0.04%). That leaves out 1 whose repeat hadn't ended.", "doubts": ["BiH has a degenerate ground state, whose spin–orbit lowering (about 30 kJ/mol to first order) is treated only roughly, and may be missed in part or wholly. Every method shares that error."], "products_less_reactants": {"enthalpy_at_298_K_kJ_per_mol": {"ωB97M-V": -0.2, "PBE0-D3(BJ)": 2.0, "r²SCAN-D4": 5.8, "ωB97M(2)": 4.6, "CCSD(T)": -0.7}, "agreement": "The 5 values leave its sign open, as at least one is within 4 kJ/mol of zero. They span 6 kJ/mol.", "its_parts_kJ_per_mol": {"ωB97M-V electronic energy": 37.1, "spin–orbit shift": -45.7, "PBE0-D3(BJ) zero-point energy": 4.8, "heating to 298 K": 3.6}, "PBE0-D3(BJ)_entropy_at_298_K_J_per_mol_K": 135, "ωB97M-V_Gibbs_energy_at_1_bar_kJ_per_mol": {"298 K": -40, "500 K": -67, "700 K": -94}, "D3(BJ)_dispersion's_part_of_PBE0's_value_kJ_per_mol": 7.2}, "barrier": {"path": "One step, in the reactant's spin, in which a hydrogen moves from the centre to the ligand, which leaves. No other mechanism was searched, and one may be faster. No saddle in the product's spin was searched, nor the crossing to it, so the real rate may be higher or lower by powers of ten.", "search": "It's the lowest found in 16 tries with the learned potential OrbMol-v2, refined in PBE0-D3(BJ). It was followed downhill to both sides in PBE0-D3(BJ) too.", "check_against_measurements": "This reaction counts as unchecked, as the check had too few cases like it. A check on 9 measured activation energies (of β-hydride elimination from alkyls of B, Al and Ga, and of the decay of SiH4, Si2H6 and GeH4) missed its marks, as only 5 gave a saddle in PBE0. With ωB97M-V added for such saddles, 9 of the same cases give one, and ωB97M-V is off by a mean of 10 kJ/mol (6.3%), and most on Si2H6, whose saddle lies under its products. Its changes between like molecules are 83% off, and too few are clear for a verdict.", "notes": ["The saddle is a singlet, and leads to products of that spin or to their complex. Reaching the triplet product needs a change of spin, and a saddle in that spin may lie lower."], "from_the_separate_reactants_to_the_saddle_without_tunnelling": {"enthalpy_at_298_K_kJ_per_mol": {"ωB97M-V": 153.9, "PBE0-D3(BJ)": 145.1, "r²SCAN-D4": 140.6, "ωB97M(2)": 150.5, "CCSD(T)": 146.4}, "agreement": "The 5 values agree on its sign. They span 13 kJ/mol, or 9% of ωB97M-V's.", "its_parts_kJ_per_mol": {"ωB97M-V electronic energy": 177.2, "spin–orbit shift": -18.9, "PBE0-D3(BJ) zero-point energy": -3.9, "heating to 298 K": -0.5}, "PBE0-D3(BJ)_entropy_at_298_K_J_per_mol_K": 3, "ωB97M-V_Gibbs_energy_at_1_bar_kJ_per_mol": {"298 K": 153, "500 K": 152, "700 K": 152}, "D3(BJ)_dispersion's_part_of_PBE0's_value_kJ_per_mol": -0.1}, "saddle_in_PBE0-D3(BJ)": {"imaginary_wavenumber_cm⁻¹": 1440, "breaking": [{"bond": "Bi–H", "length_Å": 1.864, "order": 0.7}, {"bond": "Bi–O", "length_Å": 2.262, "order": 0.7}], "forming": [{"bond": "O–H", "length_Å": 1.421, "order": 0.26}], "moving_hydrogen's_intrinsic_charge_e": 0.16, "centre's_intrinsic_charge_e": 0.34, "atoms_Å": "Bi 0.000 0.000 0.000; H 0.784 -1.655 0.345; H 0.473 0.522 1.650; C 2.979 -0.768 0.658; O 1.956 -1.109 -0.244; H 3.329 0.256 0.480; H 3.814 -1.460 0.515; H 2.647 -0.836 1.701"}}, "rates": {"method": "Transition-state theory for this one path, with no tunnelling or recrossing. It's capped where the step or its reverse would outrun the collisions of hard spheres 5 Å across. No saddle in the product's spin was searched, nor the crossing to it, so the real rate may be higher or lower by powers of ten. It's the forward rate alone, in the high-pressure limit, so a small molecule at a reactor's pressure can be far slower, and a surface far faster. The rates aren't checked against measurements, and an error of 10 kJ/mol changes one 8-fold at 300 °C. The methods share their entropies, whose error can be tenfold too, and isn't in the spread.", "200 °C": {"log10_of_the_rate_per_s": {"ωB97M-V": -3.8, "PBE0-D3(BJ)": -2.9, "r²SCAN-D4": -2.4, "ωB97M(2)": -3.5, "CCSD(T)": -3.0}, "spread_across_methods_in_powers_of_ten": 1.5, "in_ωB97M-V": {"set_by": "the saddle", "ΔH_kJ_per_mol": 153, "log10_of_the_prefactor_of_exp(−ΔH/RT)_per_s": 13.1}}, "300 °C": {"log10_of_the_rate_per_s": {"ωB97M-V": -0.8, "PBE0-D3(BJ)": 0.0, "r²SCAN-D4": 0.4, "ωB97M(2)": -0.5, "CCSD(T)": -0.1}, "spread_across_methods_in_powers_of_ten": 1.2, "in_ωB97M-V": {"set_by": "the saddle", "ΔH_kJ_per_mol": 152, "log10_of_the_prefactor_of_exp(−ΔH/RT)_per_s": 13.1}}, "400 °C": {"log10_of_the_rate_per_s": {"ωB97M-V": 1.3, "PBE0-D3(BJ)": 2.0, "r²SCAN-D4": 2.4, "ωB97M(2)": 1.6, "CCSD(T)": 1.9}, "spread_across_methods_in_powers_of_ten": 1.0, "in_ωB97M-V": {"set_by": "the saddle", "ΔH_kJ_per_mol": 152, "log10_of_the_prefactor_of_exp(−ΔH/RT)_per_s": 13.1}}}, "species": [{"species": "BiH2(OMe)", "name": "dihydrido(methoxo)bismuth", "formula": "CH5BiO", "spin": "singlet", "starts_relaxed": {"by the learned potential": 24, "by DFT, until clearly higher": 3}, "in_PBE0-D3(BJ)": {"bonds_to_the_centre": [{"ligand": "H", "count": 2, "distances_Å": {"Bi–H": 1.802}, "bond_order": 0.95, "relaxed_force_constant_N_per_m": 187, "ligand's_intrinsic_charge_e": -0.13}, {"ligand": "OMe", "count": 1, "distances_Å": {"Bi–O": 2.064}, "bond_order": 0.76, "relaxed_force_constant_N_per_m": 270, "ligand's_intrinsic_charge_e": -0.47}], "angles_degrees": {"H–Bi–H": [89], "H–Bi–O": [94]}, "centre's_charge_e": {"intrinsic": 0.73, "Bader": 1.2}, "dipole_moment_D": 1.59, "highest_filled_level_eV": -7.48, "orbital_gap_eV": 6.23, "zero_point_energy_kJ_per_mol": 141.2, "entropy_at_298_K_J_per_mol_K": 318, "strongest_harmonic_infrared_bands_[cm⁻¹,km/mol]": [[504, 78], [1106, 150], [1783, 507], [2980, 72], [3032, 43]], "atoms_Å": "Bi 0.000 0.000 0.000; H -0.037 -1.079 1.443; H 0.355 1.387 1.095; C 2.900 -0.375 0.645; O 1.986 -0.376 -0.420; H 2.944 0.597 1.153; H 3.892 -0.595 0.241; H 2.660 -1.138 1.398"}}, {"species": "BiH", "name": "bismuth monohydride", "formula": "HBi", "spin": "triplet", "⟨S²⟩_in_ωB97M-V": 2.005, "spins_tried": ["singlet", "triplet"], "starts_relaxed": {"by the learned potential": 18, "by DFT, until clearly higher": 2}, "in_PBE0-D3(BJ)": {"bonds_to_the_centre": [{"ligand": "H", "count": 1, "distances_Å": {"Bi–H": 1.792}, "bond_order": 0.99, "relaxed_force_constant_N_per_m": 194, "ligand's_intrinsic_charge_e": -0.09}], "centre's_charge_e": {"intrinsic": 0.09, "Bader": 0.29}, "centre's_intrinsic_spin_population": 2.06, "dipole_moment_D": 0.66, "highest_filled_level_eV": -6.15, "orbital_gap_eV": 3.42, "zero_point_energy_kJ_per_mol": 10.8, "entropy_at_298_K_J_per_mol_K": 214, "strongest_harmonic_infrared_bands_[cm⁻¹,km/mol]": [[1811, 232]], "atoms_Å": "Bi 0.000 0.000 0.000; H -0.210 0.771 1.604"}}, {"species": "MeOH", "name": "methanol", "formula": "CH4O", "smiles": "CO", "spin": "singlet"}], "run_times": ["search over shapes, conformers and spins, with the learned potential OrbMol-v2, 3 runs (2 to 8 atoms): 13 to 46 s each on 4 vCPUs (AMD EPYC).", "PBE0-D3(BJ) relaxations and vibrations, in the DFT code, 3 runs (2 to 8 atoms): 16 to 245 s each on 4 vCPUs (AMD EPYC).", "single points in four functionals, with PBE0's charges and bond orders, in the DFT code, 4 runs (2 to 8 atoms): 19 to 144 s each on 4 vCPUs (AMD EPYC).", "PBE0 single points without and with spin–orbit coupling, in the DFT code, 4 runs (2 to 8 atoms): 5 to 12 s each on 4 vCPUs (AMD EPYC).", "CCSD(T) in a triple-zeta basis, and MP2 in a quadruple-zeta one, in the DFT code, 2 runs (8 atoms): 17 to 25 s each on 8 vCPUs (AMD EPYC).", "CCSD(T) in a triple-zeta basis, and MP2 in a quadruple-zeta one, in the DFT code, 2 runs (2 to 6 atoms): 5 to 8 s each on 4 vCPUs (AMD EPYC).", "search for the saddle point, with the learned potential OrbMol-v2 (8 atoms): 105 s on 4 vCPUs (AMD EPYC).", "PBE0-D3(BJ) saddle search and vibrations, in the DFT code (8 atoms): 243 s on 4 vCPUs (AMD EPYC)."]}